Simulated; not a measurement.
{"conductor": "TiSi2 (C54)", "space_group": "Fddd (70)", "shape": "a free-standing (001) film", "atoms_in_the_bare_cut's_repeat": "Ti5Si10", "nominal_thickness_nm_at_r²SCAN's_lattice": 1.07, "series": ["The (001) films of TiSi2 (C54)", "Conductors' bare films of about 1.15 nm in thickness"], "about": "The ballistic conductance counts the channels that are open along the current, with the atoms at rest. It's the most that this perfect periodic structure could pass, with ideal contacts, and isn't a resistivity: a real line conducts far less once it's longer than a mean free path, and roughness can scatter its surface's states most.", "method": "Plane-wave PAW DFT in VASP, in r²SCAN, PBEsol and RPBE, at 450 eV, with the datasets Si and Ti_pv, about 15 Å of vacuum and no dipole correction. The structure is r²SCAN's, and in PBEsol and RPBE it's scaled evenly to that method's own bulk volume, without being relaxed again. The self-consistent run, which gives the work function, has a Gaussian smearing of 0.06 eV, and k-points that span 60 Å or more. In its fixed potential we took the bands and their slopes at 120 k-points in r²SCAN. Our own script then continued each level linearly across its cell of that mesh, found the chemical potential at 300 K, and averaged the number of open channels over the electrons' energies. The bulk's values are calculated likewise, along the same direction. The nominal thickness is that of a layer that holds the conductor's atoms at the bulk's mean volume for an atom. The excess energy is at 0 K, over as much of the bulk crystal as its atoms make. 1 fΩ m² is 10⁻¹⁵ Ω m², and one quantum is 77.5 µS.", "structure_found_by": "It's a flat cut through the crystal. It keeps r²SCAN's bulk lattice along its plane, in the shortest repeat. PBEsol relaxed all its atoms, both as cut and from a shaken start with no symmetry. The shaken one ended no lower, to within 6 meV, so r²SCAN then relaxed the other. Longer repeats and other packings weren't searched, so it needn't be the lowest form, and a real film might reconstruct or break up. r²SCAN's relaxation has 0.1 eV of smearing, and k-points that span 40 Å or more. With those it also tried a start with parallel moments and one with mixed signs. The cell is 0.003 eV lower with moments, so it was relaxed again with them, and the other methods start from those. Each method's final run also started from larger moments, whose state is taken, with no further relaxation, if it's over 3 meV lower. Another magnetic order may be lower still.", "tests": "Our sums gave free electrons' exact conductance within 1% in one, two and three dimensions, but they can miscount at a node or a small gap, usually upwards, unless the mesh there is very fine. Several metals' bulk conductances are within about 1% of those that a second code, our DFT code, gave by another method, and CoSi's and CuAl2's within 3%. A finer mesh moved most tested bulks' by at most about 1%. In seven films, of Cu, Ru, Mo, NiAl, MoP, CoSi and NbAs, a cutoff of 600 eV, 5 Å more vacuum, denser k-points or a finer mesh for the bands moved r²SCAN's conductance by at most 1.1%, its excess energy by 0.4% and its work function by 0.03 eV (0.7%). ", "lab_check": "The conductance hasn't been checked against measurements. The work functions missed our check, on 24 clean faces of ten elements, in films of 1.5 nm or more, against Derry, Kern and Worth's recommended values (as arXiv:1902.07811 quotes them). On average r²SCAN's were 0.28 eV (5.9%) off, PBEsol's 0.20 eV (4.2%) and RPBE's 0.41 eV (8.7%), mostly too low, where our mark was 5%. Their changes between faces were 38 to 43% off, against a mark of 35%, though about 89% had the right sign.", "doubts": ["Some of these results are doubtful; see the notes after them."], "results": {"r²SCAN": {"ballistic_conductance_along": {"[1-10]": {"in_quanta_of_2e2_over_h_per_nm_of_width": 4.79, "per_area_of_the_cross_section_per_fOhm_m2": 0.349, "the_bulk's_per_fOhm_m2": 0.622, "over_the_bulk's": 0.56, "quanta_with_the_chemical_potential_shifted_by_eV": {"-0.2": 4.97, "-0.1": 4.4, "+0.1": 5.78, "+0.2": 6.16}, "percent_in_the_up_spin": 61, "conductivity_over_the_bulk's_if_all_states_had_one_lifetime": 0.329}, "[100]": {"in_quanta_of_2e2_over_h_per_nm_of_width": 5.91, "per_area_of_the_cross_section_per_fOhm_m2": 0.43, "the_bulk's_per_fOhm_m2": 0.669, "over_the_bulk's": 0.642, "quanta_with_the_chemical_potential_shifted_by_eV": {"-0.2": 6.81, "-0.1": 5.91, "+0.1": 6.88, "+0.2": 7.54}, "percent_in_the_up_spin": 61, "conductivity_over_the_bulk's_if_all_states_had_one_lifetime": 0.434}}, "density_of_states_at_the_chemical_potential_per_eV_and_atom_of_the_conductor": 0.389, "the_bulk's_density_of_states": 0.356, "work_function_eV": 3.69, "excess_energy_eV_per_atom": 0.329, "excess_energy_per_nominal_surface_J_m2": 2.01, "moments_in_the_atoms'_spheres_muB": {"least": -0.06, "most": 0.32, "sum": 0.56}}, "PBEsol": {"lengths_scaled_by": 0.9958, "ballistic_conductance_along": {"[1-10]": {"in_quanta_of_2e2_over_h_per_nm_of_width": 4.84, "per_area_of_the_cross_section_per_fOhm_m2": 0.353, "the_bulk's_per_fOhm_m2": 0.624, "over_the_bulk's": 0.566, "quanta_with_the_chemical_potential_shifted_by_eV": {"-0.2": 4.36, "-0.1": 4.47, "+0.1": 6.66, "+0.2": 7.45}, "conductivity_over_the_bulk's_if_all_states_had_one_lifetime": 0.311}, "[100]": {"in_quanta_of_2e2_over_h_per_nm_of_width": 6.55, "per_area_of_the_cross_section_per_fOhm_m2": 0.478, "the_bulk's_per_fOhm_m2": 0.672, "over_the_bulk's": 0.711, "quanta_with_the_chemical_potential_shifted_by_eV": {"-0.2": 5.79, "-0.1": 5.95, "+0.1": 7.92, "+0.2": 8.82}, "conductivity_over_the_bulk's_if_all_states_had_one_lifetime": 0.451}}, "density_of_states_at_the_chemical_potential_per_eV_and_atom_of_the_conductor": 0.448, "the_bulk's_density_of_states": 0.38, "work_function_eV": 3.73, "excess_energy_eV_per_atom": 0.349, "excess_energy_per_nominal_surface_J_m2": 2.15, "moments_in_the_atoms'_spheres_muB": "none"}, "RPBE": {"lengths_scaled_by": 1.0101, "ballistic_conductance_along": {"[1-10]": {"in_quanta_of_2e2_over_h_per_nm_of_width": 4.76, "per_area_of_the_cross_section_per_fOhm_m2": 0.343, "the_bulk's_per_fOhm_m2": 0.613, "over_the_bulk's": 0.559, "quanta_with_the_chemical_potential_shifted_by_eV": {"-0.2": 4.48, "-0.1": 4.42, "+0.1": 6.74, "+0.2": 8.01}, "conductivity_over_the_bulk's_if_all_states_had_one_lifetime": 0.312}, "[100]": {"in_quanta_of_2e2_over_h_per_nm_of_width": 6.44, "per_area_of_the_cross_section_per_fOhm_m2": 0.464, "the_bulk's_per_fOhm_m2": 0.661, "over_the_bulk's": 0.701, "quanta_with_the_chemical_potential_shifted_by_eV": {"-0.2": 5.98, "-0.1": 5.85, "+0.1": 8.29, "+0.2": 9.58}, "conductivity_over_the_bulk's_if_all_states_had_one_lifetime": 0.45}}, "density_of_states_at_the_chemical_potential_per_eV_and_atom_of_the_conductor": 0.501, "the_bulk's_density_of_states": 0.397, "work_function_eV": 3.56, "excess_energy_eV_per_atom": 0.293, "excess_energy_per_nominal_surface_J_m2": 1.75, "moments_in_the_atoms'_spheres_muB": "none"}}, "agreement_on_the_conductance_per_area": {"[1-10]": {"range_across_methods_as_percent_of_their_mean": 3, "it_is": "below the bulk's in every method"}, "[100]": {"range_across_methods_as_percent_of_their_mean": 11, "it_is": "below the bulk's in every method"}}, "inside_the_film": {"about": "In r²SCAN.", "layers": 5, "spacings_of_the_top_layers_in_the_bulk_and_here_A": [[2.131, 2.116], [2.131, 2.137], [2.131, 2.137]]}, "structure_in_r²SCAN": {"repeat_A": [[4.7607, 0.0, 0.0], [-2.3597, 4.1347, 0.0]], "currents'_directions": {"[1-10]": [1.0, 0.0, 0.0], "[100]": [0.502, 0.865, 0.0]}, "atoms_A": [["Si", 5.902, -4.682, 7.488], ["Si", 3.578, -3.588, 7.488], ["Ti", 3.54, -6.202, 7.516], ["Si", 5.959, -3.458, 9.633], ["Si", 3.521, -4.812, 9.633], ["Ti", 5.92, -6.202, 9.574], ["Si", 2.334, -2.738, 11.75], ["Si", 7.146, -5.532, 11.75], ["Ti", 4.74, -4.135, 11.75], ["Si", 4.756, -5.529, 13.867], ["Si", 4.724, -2.741, 13.867], ["Ti", 2.36, -4.135, 13.926], ["Si", 5.791, -4.873, 16.012], ["Si", 3.689, -3.397, 16.012], ["Ti", 3.54, -6.202, 15.984]], "their_moments_muB": [0.01, 0.01, 0.28, 0.0, 0.0, -0.05, 0.0, 0.0, 0.0, 0.0, 0.0, -0.05, 0.01, 0.01, 0.28]}, "notes_on_the_results": {"doubts": ["It has moments in r²SCAN, unlike the bulk in these runs. r²SCAN tends to overestimate a metal's moments, so they may be too large or spurious.", "The methods differ by over half on the largest moment, which is part of their spread."]}, "run_times": ["r²SCAN relaxation of a bulk crystal, in VASP, 2 runs (6 atoms): 101 to 345 s each on 16 vCPUs (AMD EPYC).", "r²SCAN bands of a bulk crystal, in VASP (6 atoms): 865 s on 32 vCPUs (AMD EPYC).", "PBEsol relaxation of a bulk crystal, in VASP, 2 runs (6 atoms): 52 to 232 s each on 16 vCPUs (AMD EPYC).", "PBEsol bands of a bulk crystal, in VASP (6 atoms): 338 s on 32 vCPUs (Intel Xeon).", "RPBE relaxation of a bulk crystal, in VASP, 2 runs (6 atoms): 48 to 154 s each on 16 vCPUs (AMD EPYC).", "RPBE bands of a bulk crystal, in VASP (6 atoms): 447 s on 32 vCPUs (AMD EPYC).", "PBEsol relaxation of a film, in VASP, 2 runs (15 atoms): 264 to 544 s each on 16 vCPUs (AMD EPYC, Intel Xeon).", "r²SCAN relaxation of a film, in VASP, 2 runs (15 atoms): 925 to 2,963 s each on 16 vCPUs (AMD EPYC).", "r²SCAN single point of a film, in VASP, 3 runs (15 atoms): 819 to 2,367 s each on 16 vCPUs (AMD EPYC).", "r²SCAN bands of a film, in VASP (15 atoms): 5,827 s on 16 vCPUs (Intel Xeon).", "r²SCAN single point of a bulk crystal, in VASP (6 atoms): 268 s on 16 vCPUs (Intel Xeon).", "PBEsol bands of a film, in VASP (15 atoms): 1,401 s on 16 vCPUs (AMD EPYC).", "PBEsol single point of a film, in VASP (15 atoms): 700 s on 16 vCPUs (AMD EPYC).", "PBEsol single point of a bulk crystal, in VASP (6 atoms): 182 s on 16 vCPUs (AMD EPYC).", "RPBE bands of a film, in VASP (15 atoms): 1,480 s on 16 vCPUs (AMD EPYC).", "RPBE single point of a film, in VASP (15 atoms): 924 s on 16 vCPUs (AMD EPYC).", "RPBE single point of a bulk crystal, in VASP (6 atoms): 209 s on 16 vCPUs (AMD EPYC)."]}